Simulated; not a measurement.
{"formula": "NaBr", "space_group": "Fm-3m", "property": "the elastic constants, and the bulk, shear and Young's moduli", "method": {"name": "small strains, starting from the crystal as relaxed in revPBE", "program": "our DFT code", "run_in": "revPBE", "as_run": ["Our DFT code strained the relaxed crystal, in revPBE."], "in_general": "The cell is strained slightly along each independent direction, its atoms are relaxed, and the elastic constants are read from the stresses, in the ground state's own method and magnetic order. The moduli are Hill's means for a dense polycrystal at 0 K. They say how a perfect crystal gives at first, and nothing of when it yields or breaks. Our DFT code, VASP or ABINIT gives the forces and stresses, and our own scripts fit the constants to them. Outside our DFT code they also relax the atoms, and they correct VASP's stress for its cutoff."}, "notes": ["Our DFT code strained the relaxed crystal, in revPBE."], "values": {"bulk_modulus_in_GPa": 16, "shear_modulus_in_GPa": 10, "Young's_modulus_in_GPa": 24}, "structure": {"cell": {"a": 6.174}, "sites": [["Na", "4a", 0, 0, 0], ["Br", "4b", 0.5, 0.5, 0.5]], "relaxed_in": "revPBE", "starting_structure": "a measured one from the Crystallography Open Database"}, "notes_on_the_results": {"notes": ["Elastic constants in GPa (atoms relaxed under strains of about 1%): C₁₁ = 29.9, C₁₂ = 9.1, C₄₄ = 9.3.", "A polycrystal, by Hill's mean: bulk modulus 16.0 GPa, shear modulus 9.7 GPa, Young's modulus 24.3 GPa, Poisson's ratio 0.25."]}, "run_times": {"this_calculation": ["Our DFT code, revPBE relaxation in a fixed cell for the elastic constants, 2 runs (2 atoms, 7×7×7 k-mesh, 1 step): 1 to 2 s each on 4 vCPUs (Intel Xeon)."]}}